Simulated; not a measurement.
{"material": "amorphous SiO₂/largely crystalline HfO₂ with an oxide layer of 50% Gd and 50% Sc, at 3.6×10¹⁴ cations/cm²", "family": "thinner and thicker dipole layers between amorphous silica and largely crystalline hafnia", "design": {"dopant": "Gd", "codopant": "Sc", "share": 50, "cations": 4}, "added_cations_1e14_per_cm2": {"Gd": 1.81, "Sc": 1.81}, "method": "Learned potentials made this structure. NEP89 quenched the two films, and PET-MAD relaxed them, and then, with every mass set to 25 u, melted the middle of the stack at 5000 K, held it at 3200 K for 4.5 ps, cooled it to 1400 K in 9 ps and then to 100 K, and relaxed it. r²SCAN in VASP at 420 eV (PAW, Γ point, dipole correction) then relaxed it for up to 12 steps, towards 0.12 eV/Å. Atoms tagged 0 stayed where the potentials put them, and those tagged 2 moved as one body. A threshold shift is the vacuum step of a blank, which is the same stack with a layer of HfO₂, less this stack's. The learned potential is poor for open 4f shells, so it melted Y in place of Gd, and only the DFT relaxation tells the two apart. There Gd is trivalent, with its 4f electrons held in the core, so their levels are left out of the gap. Our DFT code has no PAW file of Eu, Gd or Yb with 4f in the core, so VASP calculated these cells. The undoped ones are our DFT code's. The blank's layer has as many cations as this one. What HSE06 adds to the blank is taken from a blank with eight. No cell was tested for whether bonds still join the silica to the hafnia.", "check_against_measurements": "At this dose the method failed its check. With La, Al and Y, mean shifts from the blank were 0.165 V off, where predicting no shift gives 0.166, though the three came out in the measured order. From the stack with no layer, which wasn't the check's zero, they were 0.05 V off. The measured values were interpolated or scaled from other doses, and the other elements and quantities are unchecked at this one. Measured with Gd alone, in other stacks: about −0.35 V from a cap of unknown dose, though +0.11 V without the gate's silicon overlayer (Caraveo-Frescas et al., Applied Physics Letters, 2012). Measured with Sc alone, in other stacks: −0.05 V for a whole film of its oxide, with fixed charge taken out (Adachi et al., ECS Transactions 11(4), 157, 2007).", "limits": "There is no silicon channel, gate metal or fixed charge, and the layer was put at the interface by hand. The potentials have no explicit long-range electrostatics. PET-MAD's energies favour large dipoles more than r²SCAN's do, so it probably exaggerates differences between layers. The slab's free faces can set its gap. The melt's height is fixed by an assumed volume for each oxide, which the added thickness mostly repeats.", "note": "This is one small glass. Its step scatters from glass to glass by 0.6 to 1.2 V, depending on the layer, so only the mean of many is a prediction. A state's shares are of its weight inside VASP's PAW spheres, and another division would give other shares.", "zero_of_the_shifts": "The blank only adds HfO₂ to HfO₂, which should shift nothing, yet its vacuum step lies 0.21 ± 0.05 V from that of the stack with no layer, for an unknown cause. So the zero of these shifts is unsure by about that much, and those from the blank were mostly more negative than the measured ones. This layer's mean shift is negative from the blank and positive from the stack with no layer, so the calculation doesn't show which way it moves a threshold.", "threshold_shift_of_all_cells_V": {"mean": -0.132, "standard_error": 0.083, "cells": 128, "mean_from_the_stack_with_no_layer": 0.081}, "r2SCAN": {"vacuum_step_hafnia_less_silica_eV": -2.659, "slab_gap_eV": 3.718, "highest_filled_state_shares": {"Si": 0.01, "O": 0.92, "Hf": 0.07, "Sc": 0.0, "Gd": 0.0}, "lowest_empty_state_shares": {"Si": 0.0, "O": 0.14, "Hf": 0.84, "Sc": 0.0, "Gd": 0.02}, "threshold_shift_V": 1.004, "largest_force_left_eV_per_angstrom": 0.487, "dopants": {"Gd": {"effective_coordination_number": 4.51, "oxygen_bond_angstrom": 2.274, "share_of_its_oxygens_on_Si": 0.33, "share_of_its_oxygens_on_Hf": 0.78}, "Sc": {"effective_coordination_number": 3.87, "oxygen_bond_angstrom": 2.015, "share_of_its_oxygens_on_Si": 0.86, "share_of_its_oxygens_on_Hf": 0.14}}, "Si_O_Si_bridges": 40, "oxygens_on_one_Si": 16, "O_O_bonds": 0}, "structure_from_the_learned_potentials": {"cell_angstrom": [10.5, 10.5, 28.0], "elements": "Si O O Si O O Si O O O O O O O O O O O Si Si O Si O O O O Si Si O O Si O O Si Si O Si O Si Si O O O O Si Si O O O O O O O Si Si O O O Si Si Si O O Si O O O Si O O O Si O O O O Hf O O O O Hf O O O O Hf O O O O O O Hf O Hf O O Hf O O O O Hf Hf Hf Hf Hf O Hf Hf Hf Hf O Hf Hf Hf O Hf O O O O Hf O Hf O O O O O O O O O O Hf O O Hf O Hf O O O Sc O O O Gd Sc Gd O O", "tags": "0010011010001101100100001001101110110010011110000110110111001001011101011112112111121122221212222122122211212111212211221112211122121222112221121111111111", "positions_angstrom": [[9.808, 4.388, 6.24], [6.827, 3.411, 8.034], [10.329, 3.025, 15.147], [0.954, 9.727, 6.687], [6.502, 7.398, 5.691], [5.085, 6.742, 9.922], [2.952, 4.476, 9.386], [2.878, 5.903, 8.596], [8.412, 7.594, 10.068], [0.759, 0.532, 5.702], [5.803, 4.938, 6.243], [9.678, 7.114, 7.695], [6.093, 5.64, 12.877], [4.802, 9.792, 10.93], [9.866, 4.404, 7.855], [3.108, 8.382, 9.482], [1.548, 2.084, 13.559], [4.779, 7.23, 7.528], [6.358, 0.833, 6.675], [8.003, 9.097, 14.144], [8.28, 4.0, 5.846], [10.03, 7.358, 6.132], [0.396, 3.266, 5.747], [7.738, 0.859, 7.574], [6.191, 4.01, 10.854], [0.888, 8.255, 6.006], [6.811, 3.658, 6.437], [9.033, 7.83, 11.54], [0.619, 0.693, 10.93], [4.859, 0.7, 7.392], [0.121, 4.24, 9.297], [2.401, 9.678, 11.751], [5.732, 3.143, 13.51], [3.263, 0.778, 7.826], [5.818, 3.237, 9.37], [3.006, 4.838, 11.02], [3.914, 7.117, 8.872], [10.159, 9.804, 7.709], [4.501, 0.872, 10.528], [6.037, 6.415, 6.887], [4.265, 3.652, 8.853], [9.538, 5.509, 14.853], [5.764, 1.673, 9.856], [1.626, 3.649, 9.039], [3.512, 8.787, 11.02], [0.844, 1.93, 6.552], [7.196, 6.24, 8.045], [6.655, 10.052, 5.694], [10.175, 5.834, 5.565], [9.868, 3.106, 10.204], [0.329, 5.57, 10.194], [2.39, 1.992, 7.115], [0.033, 8.505, 11.331], [9.783, 1.614, 10.798], [7.415, 8.677, 6.089], [9.156, 8.273, 14.92], [9.311, 2.481, 17.707], [3.297, 0.88, 9.43], [9.21, 0.554, 8.221], [8.287, 7.394, 8.464], [1.082, 3.495, 14.168], [6.299, 2.237, 5.831], [8.869, 8.301, 5.444], [0.832, 9.873, 11.842], [10.222, 1.77, 7.752], [8.186, 4.109, 12.912], [9.813, 5.31, 18.849], [6.581, 4.146, 12.551], [7.6, 8.695, 7.731], [8.901, 0.669, 9.802], [2.43, 9.941, 7.355], [9.382, 5.12, 13.282], [9.604, 7.807, 18.252], [6.56, 8.828, 14.846], [6.467, 7.844, 17.959], [6.195, 9.031, 22.544], [9.962, 1.15, 14.018], [1.305, 8.195, 16.622], [2.696, 9.034, 22.546], [0.864, 5.727, 16.702], [0.408, 4.445, 12.978], [9.842, 4.269, 16.942], [6.082, 0.059, 18.903], [4.441, 6.628, 20.542], [3.394, 7.41, 11.894], [6.409, 2.52, 18.21], [4.439, 2.63, 22.118], [9.693, 6.592, 22.503], [0.943, 9.353, 20.733], [2.693, 3.779, 22.556], [8.084, 8.683, 12.534], [6.19, 1.337, 22.489], [2.417, 4.062, 14.908], [2.693, 10.468, 21.013], [0.935, 1.382, 20.533], [6.195, 10.468, 21.016], [4.439, 1.378, 20.533], [9.356, 6.412, 12.302], [9.694, 10.472, 21.019], [9.695, 9.036, 22.551], [8.019, 5.188, 16.993], [4.444, 9.351, 20.727], [7.943, 1.381, 20.537], [4.445, 7.884, 22.123], [0.723, 1.438, 18.289], [7.935, 1.121, 18.373], [0.94, 2.63, 22.123], [2.676, 4.494, 16.981], [6.188, 3.779, 22.546], [0.918, 7.005, 18.424], [8.041, 6.646, 18.455], [0.266, 7.222, 15.168], [7.946, 7.884, 22.124], [2.627, 8.168, 18.796], [6.191, 5.219, 21.022], [2.692, 5.22, 21.029], [4.426, 6.95, 18.368], [4.235, 8.324, 16.856], [0.944, 7.886, 22.128], [9.691, 1.34, 22.494], [4.352, 5.668, 16.8], [2.702, 0.488, 18.83], [4.439, 0.31, 16.714], [9.693, 5.222, 21.03], [7.946, 6.63, 20.541], [2.659, 9.558, 17.253], [1.248, 0.468, 16.69], [6.089, 5.496, 18.896], [7.944, 4.104, 20.736], [7.947, 9.353, 20.731], [2.683, 5.563, 18.786], [2.693, 6.591, 22.499], [1.191, 3.323, 17.707], [2.689, 1.337, 22.484], [0.942, 4.106, 20.741], [6.196, 6.589, 22.494], [6.048, 9.381, 16.672], [9.718, 0.231, 18.94], [4.438, 4.102, 20.731], [7.941, 2.633, 22.123], [9.69, 3.781, 22.555], [4.637, 1.456, 18.392], [4.025, 3.046, 17.259], [0.939, 6.633, 20.545], [0.42, 10.074, 13.389], [4.696, 5.937, 11.566], [7.618, 0.061, 16.813], [8.33, 0.177, 14.303], [1.272, 6.947, 13.59], [3.819, 2.202, 13.749], [1.422, 6.197, 11.736], [6.024, 4.292, 17.082], [9.261, 1.733, 12.319], [4.018, 1.62, 11.856]]}, "structure_after_r2SCAN": {"cell_angstrom": [10.5, 10.5, 28.0], "elements": "Si O O Si O O Si O O O O O O O O O O O Si Si O Si O O O O Si Si O O Si O O Si Si O Si O Si Si O O O O Si Si O O O O O O O Si Si O O O Si Si Si O O Si O O O Si O O O Si O O O O Hf O O O O Hf O O O O Hf O O O O O O Hf O Hf O O Hf O O O O Hf Hf Hf Hf Hf O Hf Hf Hf Hf O Hf Hf Hf O Hf O O O O Hf O Hf O O O O O O O O O O Hf O O Hf O Hf O O O Sc O O O Gd Sc Gd O O", "tags": "0010011010001101100100001001101110110010011110000110110111001001011101011112112111121122221212222122122211212111212211221112211122121222112221121111111111", "positions_angstrom": [[9.808, 4.388, 6.24], [6.827, 3.411, 8.034], [10.322, 3.163, 14.73], [0.954, 9.727, 6.687], [6.502, 7.398, 5.691], [5.074, 6.697, 9.923], [2.951, 4.468, 9.359], [2.878, 5.903, 8.596], [8.354, 7.623, 10.016], [0.759, 0.532, 5.702], [5.803, 4.938, 6.243], [9.678, 7.114, 7.695], [5.975, 5.508, 13.065], [4.873, 9.782, 10.848], [9.866, 4.404, 7.855], [3.089, 8.351, 9.515], [1.595, 2.051, 13.333], [4.779, 7.23, 7.528], [6.358, 0.833, 6.675], [7.833, 9.287, 13.809], [8.28, 4.0, 5.846], [10.03, 7.358, 6.132], [0.396, 3.266, 5.747], [7.738, 0.859, 7.574], [6.058, 3.991, 10.906], [0.888, 8.255, 6.006], [6.811, 3.658, 6.437], [9.043, 7.952, 11.395], [0.674, 0.663, 10.851], [4.859, 0.7, 7.392], [0.107, 4.228, 9.277], [2.461, 9.68, 11.741], [5.812, 3.116, 13.726], [3.263, 0.778, 7.826], [5.804, 3.231, 9.355], [2.994, 4.882, 10.974], [3.914, 7.117, 8.872], [10.159, 9.804, 7.709], [4.55, 0.878, 10.54], [6.037, 6.415, 6.887], [4.265, 3.652, 8.853], [9.452, 5.529, 14.47], [5.798, 1.677, 9.833], [1.62, 3.648, 9.038], [3.588, 8.799, 11.02], [0.844, 1.93, 6.552], [7.196, 6.24, 8.045], [6.655, 10.052, 5.694], [10.175, 5.834, 5.565], [9.884, 3.098, 10.193], [0.248, 5.627, 10.068], [2.39, 1.992, 7.115], [0.083, 8.509, 11.157], [9.836, 1.609, 10.806], [7.415, 8.677, 6.089], [8.678, 8.182, 14.636], [9.058, 2.692, 17.008], [3.332, 0.907, 9.441], [9.21, 0.554, 8.221], [8.287, 7.394, 8.464], [1.041, 3.528, 13.679], [6.299, 2.237, 5.831], [8.869, 8.301, 5.444], [0.884, 9.847, 11.756], [10.222, 1.77, 7.752], [8.134, 4.084, 12.613], [9.512, 5.546, 18.178], [6.51, 4.06, 12.566], [7.6, 8.695, 7.731], [8.923, 0.682, 9.809], [2.43, 9.941, 7.355], [9.329, 5.108, 12.908], [9.295, 8.006, 17.612], [6.263, 9.218, 14.242], [6.162, 8.08, 17.278], [5.882, 9.303, 21.812], [10.156, 1.077, 14.074], [0.944, 8.496, 16.018], [2.384, 9.305, 21.814], [0.676, 5.998, 16.133], [0.332, 4.481, 12.538], [9.623, 4.512, 16.33], [5.713, 0.352, 18.178], [4.129, 6.9, 19.809], [3.514, 7.452, 11.923], [6.099, 2.771, 17.314], [4.127, 2.902, 21.385], [9.38, 6.864, 21.77], [0.631, 9.624, 20.0], [2.381, 4.051, 21.823], [8.107, 8.958, 12.222], [5.878, 1.609, 21.756], [2.325, 4.268, 14.339], [2.381, 10.74, 20.28], [0.623, 1.654, 19.8], [5.883, 10.74, 20.283], [4.127, 1.649, 19.8], [9.205, 6.544, 12.186], [9.382, 10.744, 20.286], [9.382, 9.307, 21.818], [7.752, 5.355, 16.344], [4.132, 9.622, 19.994], [7.631, 1.653, 19.804], [4.132, 8.156, 21.39], [0.413, 1.704, 17.617], [7.629, 1.425, 17.679], [0.628, 2.902, 21.39], [2.418, 4.756, 16.352], [5.876, 4.051, 21.813], [0.621, 7.287, 17.782], [7.711, 6.841, 17.724], [-0.014, 7.405, 14.638], [7.634, 8.156, 21.391], [2.319, 8.455, 18.138], [5.879, 5.49, 20.289], [2.38, 5.491, 20.296], [4.205, 7.139, 17.675], [3.937, 8.597, 16.228], [0.632, 8.158, 21.395], [9.379, 1.611, 21.761], [4.07, 5.914, 16.097], [2.391, 0.76, 18.075], [4.139, 0.624, 15.906], [9.381, 5.494, 20.297], [7.634, 6.902, 19.808], [2.344, 9.757, 16.589], [0.86, 0.725, 15.944], [5.79, 5.741, 18.163], [7.632, 4.376, 20.003], [7.635, 9.625, 19.998], [2.442, 5.83, 18.135], [2.381, 6.863, 21.766], [0.968, 3.584, 17.176], [2.377, 1.609, 21.751], [0.63, 4.377, 20.008], [5.884, 6.86, 21.761], [5.735, 9.657, 16.074], [9.413, 0.508, 18.249], [4.126, 4.373, 19.998], [7.629, 2.904, 21.39], [9.378, 4.053, 21.822], [4.341, 1.769, 17.653], [3.736, 3.243, 16.407], [0.627, 6.905, 19.812], [0.436, 9.904, 13.32], [4.692, 5.912, 11.596], [7.374, 0.179, 16.289], [8.45, 0.244, 14.146], [1.189, 7.015, 13.259], [3.801, 2.059, 13.903], [1.456, 6.323, 11.463], [5.777, 4.499, 15.916], [9.459, 1.734, 12.349], [4.188, 1.57, 11.941]]}, "run_times": ["melt and quench of 2 cells with the learned potential PET-MAD, 64 runs (154 atoms): 2,725 to 5,747 s each on 4 vCPUs (AMD EPYC, Intel Xeon).", "r²SCAN relaxation in VASP, 128 runs (154 atoms): 889 to 4,118 s each on 16 vCPUs (AMD EPYC, Intel Xeon).", "HSE06 single point in VASP, 4 runs (154 atoms): 1,072 to 1,148 s each on 16 vCPUs (AMD EPYC, Intel Xeon)."]}